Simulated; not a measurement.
{"material": "amorphous Sb₃₇Ge₆Te₅₇", "nominal_atomic_percent": {"Ge": 6.0, "Sb": 37.0, "Te": 57.0}, "how_its_cells_were_made": "A learned potential (a NEP) cooled 6 melts of about 100 atoms (starting temperature 1200 K) at 2.1 to 6.3 K/ps, under 0.3 GPa, and another, PET-MAD, annealed them. VASP, in r²SCAN+rVV10 without spin, then relaxed each glass's atoms and volume at 0 K. The melts were cooled under a load, which was chosen to bring six trial glasses near their measured densities. So fast a quench leaves more disorder than a real glass has, and the composition may really crystallise or unmix.", "remarks": ["Some of these results are doubtful; see the notes after them."], "cells": 5, "density": {"method": "The volume that VASP's r²SCAN+rVV10 gave after the learned potential's quench.", "known_error": "It was about 4% under the measured density in 32 chalcogenide glasses and films.", "g_per_cm3": 5.8}, "thermal_conductivity": {"method": "Calculated by the harmonic theory of Allen and Feldman, in r²SCAN+rVV10 without spin, by our plane-wave PAW DFT code. That relaxed each cell's atoms again at its volume, to 0.003 eV/Å, and found its force constants by perturbation theory, at 300 eV and Γ. They were interpolated to 4×4×4 wavevectors, with the long-ranged forces of the Born charges. Those forces are left out in cells 1, 2, 3 and 4, and the levels there are smeared by 0.05 eV. A mode's diffusivity sums its couplings to the others by the heat flux, and we gave that sum's delta function a Gaussian's standard deviation of 0.26 to 0.27 meV, which is four spacings of the lower half of the modes. The modes have Bose–Einstein statistics, and the structure is frozen at every temperature. Anharmonicity, the long free paths of sound waves, any electrons' heat and a film's interfaces are left out.", "known_error": "It usually reads low, and it failed its check on changes. For about 35 chalcogenide glasses and films at room temperature, it gave a median of about 0.75 of the measured value, and 0.6 to 1.15 for eight in ten. Most bulk selenides read about 0.7, as did Ge₂Sb₂Te₅, the best-measured film, while one laboratory's films and two Te-rich glasses mostly read high. It followed the changes among bulk Ge–Ga–Se glasses, but among like tellurides it did worse than assuming none. Other temperatures are unchecked, and many such glasses soften or crystallise below 600 K.", "numerical_tests": "In tests on about ten chalcogenide cells, another k-point moved the value at 300 K by up to 4%, and the recommended 500 eV by about 1% at most. Leaving out the Born charges' forces lowered it by 2 to 6%. VASP's force constants, with our own sum, gave 7% more in one cell. Twice the atoms moved GeSe₂'s by −1 ± 3%.", "cautions": ["Some of these results are doubtful; see the notes after them."], "at_300_k_w_per_m_k": 0.159, "its_standard_error_over_the_cells": 0.005, "by_cell_at_300_k_w_per_m_k": {"1": 0.154, "2": 0.144, "3": 0.169, "4": 0.155, "5": 0.174}, "thermal_diffusivity_at_300_k_mm2_per_s": 0.137, "by_temperature_w_per_m_k": {"100 K": 0.149, "150 K": 0.155, "200 K": 0.158, "250 K": 0.159, "300 K": 0.159, "400 K": 0.16, "500 K": 0.16, "600 K": 0.16}, "notes_on_the_results": {"cautions": ["In cells 2, 3, 4 and 5, some interpolated modes away from Γ are imaginary, and are left out.", "In cell 2, halving or doubling the Gaussian changes the value at 300 K by 11%.", "In cell 2, halving or doubling the Gaussian changes the value at 100 K by 12%.", "Cell 2: Its response to a field was very uneven, or off by over 10% by the program's estimate, so it was run again without the field."]}}, "minimum_thermal_conductivity": {"method": "Cahill and Pohl's formula, for comparison, with the speeds of sound from Voigt's averages of VASP's r²SCAN+rVV10 elastic constants. For those a learned potential proposed how the ions follow a strain.", "known_error": "It reads high. For about 35 chalcogenides, the value at 300 K was a median 1.3 times the measured one, and 1.1 to 2.1 for eight in ten. Such cells' Young's moduli average about 14% under the measured ones, so the speeds are probably a little low.", "longitudinal_and_transverse_speeds_km_per_s": [2.2, 1.18], "at_300_k_w_per_m_k": 0.23, "at_high_temperature_w_per_m_k": 0.24}, "thermodynamics": {"method": "Our harmonic sums over the same r²SCAN+rVV10 modes of our DFT code, at constant volume.", "known_error": "They weren't checked against measurements. They leave out anharmonicity, expansion, the glass transition and the configurational entropy.", "heat_capacity_j_per_g_k": {"100 K": 0.172, "150 K": 0.188, "200 K": 0.195, "250 K": 0.198, "300 K": 0.2, "400 K": 0.202, "500 K": 0.202, "600 K": 0.203}, "vibrational_entropy_at_300_k_j_per_k_and_mole_of_atoms": 50.2, "zero_point_energy_mev_per_atom": 17.2}, "vibrations": {"method": "Our sums over the same harmonic r²SCAN+rVV10 modes and Allen–Feldman diffusivities of our DFT code, with the cells pooled. A participation ratio is 1 where all atoms share a mode's energy equally.", "known_error": "They weren't checked against measurements. In four cells of various glasses, VASP's wavenumbers agreed within about 5 cm⁻¹ (root mean square). So small a cell describes the lowest band poorly, and overstates a localised mode's participation ratio.", "columns": ["per cent of the modes", "their mean diffusivity in mm²/s", "per cent of the conductivity at 300 K", "their mean participation ratio at Γ", "per cent of the infrared intensity at Γ, by the Born charges of cell 5"], "by_wavenumber_per_cm": {"0 to 20": [3.9, 0.495, 14.2, 0.4, 2.5], "20 to 40": [13.0, 0.281, 27.0, 0.52, 7.0], "40 to 60": [16.9, 0.193, 24.1, 0.51, 8.5], "60 to 80": [15.1, 0.135, 15.0, 0.45, 14.5], "80 to 100": [10.0, 0.092, 6.7, 0.31, 18.0], "100 to 120": [8.0, 0.068, 3.9, 0.2, 19.6], "120 to 140": [8.8, 0.056, 3.5, 0.23, 13.7], "140 to 160": [12.0, 0.047, 4.0, 0.25, 10.5], "160 to 180": [9.2, 0.024, 1.5, 0.17, 3.7], "180 to 200": [1.5, 0.002, 0.0, 0.03, 0.8], "200 to 220": [1.0, 0.001, 0.0, 0.02, 0.3], "220 to 240": [0.6, 0.0, 0.0, 0.02, 0.9], "260 to 280": [0.1, 0.0, 0.0, 0.02, 0.0]}}, "notes_on_the_results": {"remarks": ["5 of the 6 melts showed Bragg peaks at first, and ended amorphous only when cooled again, faster.", "1 of the 6 melts ended with crystallites or stacked layers, and is left out."]}, "run_times": ["r²SCAN+rVV10 relaxation, perturbation theory and Allen–Feldman sums in our DFT code, 4 runs (98 to 102 atoms): 2,751 to 3,245 s each on 16 vCPUs (AMD EPYC).", "r²SCAN+rVV10 relaxation, perturbation theory with a field and Allen–Feldman sums in our DFT code, 2 runs (98 to 102 atoms): 3,091 to 3,545 s each on 16 vCPUs (AMD EPYC)."]}